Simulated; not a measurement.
{"formula": "YHf3Rh4", "space_group": "R-3m", "property": "relaxed structure and formation energy", "method": {"name": "r²SCAN", "program": "dft", "known_error": "On alloys and other crystals with few anions or none in our tests, it missed measured formation enthalpies by 0.05 eV per atom and volumes by 1.5% on average. Its competing phases and elements may have used any of our builds. Put on one zero, their energies agreed within 0.13 meV per atom in nine of ten, but about one magnetic run in fifty ended in another state."}, "notes": ["A learned potential took the relaxation's first steps, and DFT finished it. No distortion of lower symmetry was looked for, except any that an order of spins or orbitals brings, so the crystal may be unstable against one.", "The values with spin–orbit coupling rest on a further run, with no atom moved. All the others leave it out.", "The hull is built from a list of measured and predicted phases of these elements, in the same method. Most of those were relaxed by a learned potential and then loosely by DFT, which in a few left the potential's cell as it was.", "In our tests the cohesive energies of 22 transition metals missed by 0.4 eV per atom on average, and a compound carries its elements' errors in proportion.", "The states at the Fermi level are averaged over about 0.1 eV.", "A label such as Hf1 counts that element's sites, in the structure's order.", "The formation energy is relative to hcp Y (ferromagnetic in r²SCAN, unlike the real metal; the moments lower that metal by about 40 meV per Y atom), hcp Hf and fcc Rh.", "Our list of phases has no other structure of this formula, so none was compared."], "structure": {"cell": {"a": 4.523, "c": 25.137}, "sites": [["Y", "3a", 0, 0, 0], ["Hf", "3b", 0, 0, 0.5], ["Hf", "6c", 0, 0, 0.2461], ["Rh", "6c", 0, 0, 0.1321], ["Rh", "6c", 0, 0, 0.3963]], "relaxed_in": "r²SCAN", "before_relaxation": {"source": "a calculated one from the Alexandria database", "space_group": "R-3m", "cell": {"a": 4.553, "c": 25.075}, "sites": [["Y", "3a", 0, 0, 0], ["Hf", "3b", 0, 0, 0.5], ["Hf", "6c", 0, 0, 0.2467], ["Rh", "6c", 0, 0, 0.1322], ["Rh", "6c", 0, 0, 0.3953]]}}, "values": {"formation_energy_eV_per_atom": -0.901, "energy_above_hull_meV_per_atom": 27, "cohesive_energy_eV_per_atom": 6.52, "band_gap_eV": 0.0, "states_at_fermi_level_per_eV_per_atom": 0.44, "unenhanced_sommerfeld_coefficient_mJ_per_K2_per_mol_of_atoms": 1.04, "density_g_per_cm3": 11.59, "volume_Å3_per_atom": 18.55, "magnetic_order": "none", "formation_energy_with_spin_orbit_eV_per_atom": -0.905, "band_gap_with_spin_orbit_eV": 0.0, "states_at_fermi_level_with_spin_orbit_per_eV_per_atom": 0.45, "dimensions_of_bonding": 3, "is_polar": false, "nearest_neighbours_Å": {"Hf–Rh": 2.61, "Y–Rh": 3.05}, "neighbours": {"Y": "8 Rh (6 at 3.05 and 2 at 3.32 Å) and 6 Hf at 3.41 Å", "Hf1": "8 Rh (2 at 2.61 and 6 at 2.75 Å) and 6 Hf at 3.29 Å", "Hf2": "7 Rh (3 at 2.68, 3 at 2.84 and 1 at 2.86 Å), 3 Hf at 3.29 Å and 3 Y at 3.41 Å", "Rh1": "7 Hf (3 at 2.75, 3 at 2.84 and 1 at 2.86 Å), 6 Rh at 3.14 Å and 1 Y at 3.32 Å", "Rh2": "4 Hf (1 at 2.61 and 3 at 2.68 Å), 3 Y at 3.05 Å and 3 Rh at 3.14 Å"}, "lowest_mixture_of_other_formulas": [{"formula": "HfRh", "space_group": "Cmcm", "share_of_atoms": 0.75, "formation_energy_eV_per_atom": -0.946, "structure_is_by_analogy": true}, {"formula": "YRh", "space_group": "Pm-3m", "share_of_atoms": 0.25, "formation_energy_eV_per_atom": -0.874, "structure_is_from": "the Materials Project"}], "energy_above_that_mixture_meV_per_atom": 27}, "notes_on_the_results": {"notes": ["No lower state came from starting with parallel spins."]}, "run_times": {"relaxation_and_ground_state": ["The learned potential PET-MAD, first guess at the structure, which DFT may not use (8 atoms): 16 s on 4 vCPUs (AMD EPYC).", "r²SCAN single point, 5 runs (8 atoms): from 11 s (64 k-points, spin-polarised) to 20 s (722 k-points) on 4 vCPUs (AMD EPYC), summing to 75 s.", "r²SCAN relaxation (8 atoms, 256 k-points, 7 steps): 26 s on 4 vCPUs (AMD EPYC).", "r²SCAN single point with band energies (8 atoms, 392 k-points, bands at 180 k-points): 13 s on 16 vCPUs (AMD EPYC).", "r²SCAN single point with density of states (8 atoms, 196 k-points, 1,568-point k-mesh for the density of states): 30 s on 4 vCPUs (AMD EPYC).", "r²SCAN+SOC single point with density of states (8 atoms, 196 k-points, 1,568-point k-mesh for the density of states): 23 s on 16 vCPUs (AMD EPYC).", "Together these used 19 vCPU-minutes."]}}